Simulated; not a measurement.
{"film": "RuAl", "face": "RuAl(100)", "precursor": "Ru(dmbd)(CO)3", "co_reactants": ["Al(CH3CH(CH2)CH3)3"], "abbreviations": {"CH3CH(CH2)CH3": "isobutyl, C4H9", "dmbd": "2,3-dimethylbutadiene, C6H10"}, "about": "A calculated cycle of thermal atomic layer deposition (ALD), in growth on one face of the film itself, so it says nothing of nucleation on another material. Its values are calculated, and use a measurement only where they say so. The precursor and the process may never have been tried, and volatility wasn't calculated. * marks an adsorbed species, (g) a gas and (s) a solid. Formulas show which atoms are joined, and no multiple bonds.", "caveat": "In rev-vdW-DF2's tests of this slab with Cl, CO and an adatom, a finer k-mesh than the energies' moved an energy of adsorption by up to 0.02 eV (0.9%), a wider cell (where the site was the same) by 0.02 eV (0.9%), and more held layers by 0.02 eV (1.2%), where the percentages are of those energies' mean size.", "series": ["Thermal ALD on RuAl(100) with Al(CH3CH(CH2)CH3)3, in which the metal's precursor changes", "Thermal ALD on RuAl(100) from Ru(dmbd)(CO)3, in which the co-reactant changes", "Thermal ALD from Ru(dmbd)(CO)3 and Al(CH3CH(CH2)CH3)3, in which the film or its face changes"], "conditions": "Ru(dmbd)(CO)3 at 10 Pa for 2 s, then Al(CH3CH(CH2)CH3)3 at 100 Pa for 10 s, each followed by 5 s in vacuum.", "method": {"slab": "The slab was cut from the crystal at rev-vdW-DF2's lattice (a = 2.993 Å), and is 8.8 Å thick, with its lowest 57% of atoms held and Al outermost. In rev-vdW-DF2 it had the lowest surface energy of 8 endings of 5 low-index faces that aren't polar, each in its smallest cell, at chemical potentials midway between those of the film's equilibria with its two neighbouring solids.", "dft": "Plane-wave PAW DFT in our DFT code. Each adsorbed fragment and each step was calculated alone on a slab about 11 to 14 Å wide. Learned potentials proposed poses and paths, and rev-vdW-DF2 gave the structures and the adsorbates' harmonic vibrations. r²SCAN+rVV10, optB88-vdW and RPBE are single points on those. optB88-vdW is close kin to rev-vdW-DF2, so their agreement shows little. RPBE has no dispersion, and can leave a molecule unbound on those structures, which acts as a false barrier to its landing, so its kinetics means little for bulky precursors.", "network": "The steps were listed by rule: the loss of each ligand, the scissions of small fragments, chosen transfers of H and of ligands, and the ways to volatile products. A step outside that list may be faster. A metal complex or silane that any of our cycles doses is taken only in the pose in which it lands, even where a step makes it on the face. Some have a form that is lower by 0.2 to about 2 eV, so such a step can be far too slow. A larger ligand breaks down only by the one or two routes that a rough search with the learned potential PET-MAD found easiest, and takes H in one order. That choice matters: for one Ru precursor, adding other cycles' carbon fragments cut the growth 7 to 600 times, and the precursor's own deposition thousands of times. The co-reactant by itself runs on all this cycle's steps, which depend on the precursor's ligands, so its own deposit, and whether growth counts as self-limited, can differ greatly between cycles on one face.", "rates": "Harmonic transition-state theory, on the adsorbates' own modes less a saddle's lowest, with those under 50 cm⁻¹ raised to that, and ideal gases with their full entropy. There's no tunnelling, and equivalent paths count once. Diffusion and a molecule's landing in its adsorbed state are assumed to have no barrier. An atom joins or leaves a solid, with no barrier, as a bare adatom. On a flat face a lone one usually lies well above the solid, so the last ligand may leave more easily at a real step or island. A metal atom can also do so with one of the face's O, as at a kink, and in a further run with one halogen. Either can give etching, which may or may not be real. Where DFT's layers of a compound film's own elements, or of Al or Zn, gather into islands, atoms also pass straight between those and the solids, which can speed etching as well as growth, though a step's values are a lone adatom's. Other atoms first have to leave theirs.", "simulation": "Our own mean-field rate equations, with 15 sites a nm² and nothing fitted to measurements, ran from the clean face for up to 100 cycles. Residues can go on building up for thousands, so even a growth that isn't marked as still changing may later fall, or stop. By-products never return, one with a metal, Si or B but no C or H leaves no faster than its vapour pressure in that functional allows (where it isn't also a reactant, and the calculated solids and 100 Pa of O2 can make it up; RPBE's is often many powers of ten above the others', and can give false etching), and the face keeps its structure. In a cycle, residues stay on top and block the face, and a solid that their chemical potentials favour is only noted. The precursor was also run by itself, on the steps that all its cycles on this face share, and once more with its metal's carbides, nitrides, oxides and phosphides free to grow and one atomic layer of the film within reach. Any carbon of its own can also become graphite, with no barrier, in a third such run, and in no other. In those three its own O, and its N except on a nitride, are crowded as its other fragments are. No other solid has a surface of its own, so the model can miss the growth of an oxide that ends a real window. The cycles ended sooner only where they repeated exactly, or were very slow to integrate. Any others are marked as still changing if their deposit varied by over 5% plus 0.005 atoms a nm² in the last 30, unless they swing. A swing's mean can depend on the time steps. The metal and each calculated compound of the film's two elements can grow, with no barrier to nucleation or to mixing, though a bare metal atom reaches a compound only through its pure solid, and one atomic layer of the earlier film can react in each cycle, or in the whole of a reactant's run by itself. Many windows rest on that depth. Bare foreign adatoms that are under 1e-20 a site name no solid, unless the face also holds islands of them, or bare carbon chains.", "crowding": "A fragment's binding weakens as in DFT's layers of it, or of one with the same two or more atoms other than H, and steeply beyond the densest, which a small cell can make too sharp for a large ligand. Any other, and NH3, is raised by the layer's spreading pressure times its van der Waals footprint, and if it's volatile by at most its binding. Any attraction in DFT's layers is left out, unless single atoms gather into islands. A gas with a calculated vapour pressure counts as volatile above 1e-4 Pa, a sharp switch that can itself start or stop the growth. Only this cycle's own layers lend their curves, so another cycle on this face may crowd the same fragment differently. A molecule that may lie on top of the layer takes almost no room, so one that evaporates slowly can pile up past a layer. A metal complex's saddle is raised as its reactants are, and any other by the mean of its two sides. There are no hydrogen bonds between unlike species, so NH3 and H2O are hindered too much. In 5678 of our rev-vdW-DF2 calculations of a fragment or a saddle in a layer of another, made after this rule was chosen, the mean rise was 0.52 eV, and 0.80 eV by this rule, whose mean error was 0.50 eV (77% of the rises' mean size). 40% of those layers were of O, CO, Cl or F, and 75% on pure metals. A full layer can jam, since a step's products need their whole size in it, which can give a false lack of growth. Growth can be very sensitive to those sizes: making one residue 7% smaller cut one cycle's a hundredfold, and giving fragments that differ only in H their own sizes, in place of one, moved some onsets by over 200 K, in several functionals alike. The model also assumes that H crowds only H, that bare metal atoms crowd only each other, that a co-reactant's own O, N, halogen, Si, B, Al or Zn species crowd only each other (but for O beside a halide or oxide precursor), and that all the rest crowd each other. In DFT's layers those groups do crowd each other. The assumption stands in for a real layer's defects and for reactions on top of it, so the groups' amounts can add up to more than a real face holds. One further run has a single group. Where a layer was calculated in two cells, and its lone fragment binds more strongly in the wider one than in the narrower, that gain is left out, as is any smaller repulsion."}, "checks_against_measurements": ["This model missed our pass mark against published processes (70% of each outcome right, and temperatures within 50 K, better than guessing their median and 75% in order). So did an earlier version, whose cases guided its changes. It ran at its own doses, on flat faces, and is fitted to no case, but wasn't built blind to any. Growth counted, self-limited or not, at any temperature that the paper tried, unless one foreign solid stayed favoured. The figures are rev-vdW-DF2's. Its new cases are too few for a pass. Of 6 processes that grew the metal, it grew it in 3, but all of those are just old cases with one more dose. In 6 that grew an oxide or a nitride, it grew no metal, but nothing else either. For 7 precursors, its temperatures of decomposition were a mean 219 K from the published ones (42% of the absolute temperature; +162 K with its sign), or 120 K (23%; +40 K) if their carbon can become graphite, against 85 K for guessing their median. Many of the published ones are only upper bounds, and one is disputed. On the old cases, which are no test of the changes, it grew the metal in 19 of the 24 that did (RPBE in 4, and rev-vdW-DF2 in 2 if every adsorbate crowds every other), and wrongly in 3 of the 11 that didn't. It was off by 78 K (16%; +58 K) in 18 lowest reported temperatures of growth, against 47 K for guessing, and by 267 K (50%; +255 K) in 8 of decomposition, or 126 K (24%; +37 K) with graphite, against 86 K. Temperatures outside 50 to 650 °C count as those ends, and without graphite 9 of the 15 precursors didn't decompose below 650 °C. Most of the processes that grew the metal burn the ligands of Ru, Rh or Ir, and none confirms the model's growth from a chloride, or of a silicide or an aluminide.", "Against the tabulated enthalpies of 26 whole reactions of 12 precursors (halides, carbonyls and RuO₄), for each molecule of precursor, the mean absolute error was 1.57 eV (47% of the mean size) in rev-vdW-DF2, 1.59 (47%) in r²SCAN+rVV10, 1.94 (57%) in optB88-vdW and 1.76 (52%) in RPBE. Every one was too far uphill in every method, so the methods' spread doesn't show this error. VASP repeated three of them in all but RPBE, and was a further 0.05 to 0.36 eV uphill (2% to 13% of the error). In rev-vdW-DF2, 93 differences between them of over 0.3 eV (5.1 on average) were 15% off, and 95% had the right sign. So rev-vdW-DF2 missed our pass mark (0.5 eV and 15%). For 3 that burn two precursors' ligands, the mean absolute error was 5.53 eV (8.9% of the mean size) in rev-vdW-DF2, 4.46 (7.1%) in r²SCAN+rVV10, 5.67 (9.1%) in optB88-vdW and 4.88 (7.8%) in RPBE. So rev-vdW-DF2 missed our pass mark (the same).", "Against 15 barriers of small molecules on Ru, Rh, Ir and NiAl, derived from measurements (three are those of functionals that match molecular beams, one of them RPBE), the mean absolute error was 0.41 eV (46% of the mean size) in rev-vdW-DF2, 0.50 (55%) in r²SCAN+rVV10, 0.35 (39%) in optB88-vdW and 0.16 (18%) in RPBE. On average rev-vdW-DF2 put the 7 from the gas 0.56 eV (77%) too low, the 5 splittings on the surface 0.29 eV (31%) too low and the 3 recombinations 0.28 eV (22%) too high. In rev-vdW-DF2, 29 differences between them of over 0.2 eV (0.87 on average) were 58% off, and 86% had the right sign. So rev-vdW-DF2 missed our pass mark (0.2 eV and 25%, with differences under 50% off and 85% right in sign). RPBE met it. Trends between faces are barely tested. No measured case had a halogen, a precursor or a large ligand, or was on Mo or a silicide.", "Against 9 binding energies of H, O and small molecules on Ru, Rh and Ir, derived from measurements, the mean absolute error was 0.33 eV (29% of the mean size) in rev-vdW-DF2, 0.49 (43%) in r²SCAN+rVV10, 0.33 (29%) in optB88-vdW and 0.29 (25%) in RPBE. In rev-vdW-DF2, all of them were too strong. RPBE's error is mostly that of NH₃ and two alkanes, which it binds too weakly or not at all. In rev-vdW-DF2, 7 differences between them of over 0.2 eV (0.61 on average) were 25% off, and 100% had the right sign. So rev-vdW-DF2 missed our pass mark (0.2 eV and 25%, with differences under 50% off and 85% right in sign). Trends between faces are barely tested. No measured case had a halogen, a precursor or a large ligand, or was on Mo or a compound."], "this_network": {"fragments": 79, "steps": {"with a saddle": 107, "with no saddle on their lowest proposed path": 1, "with an estimated top": 1}, "layers": 14}, "how_steps_are_given": "All are for the bare face, and count from reactants that lie apart, so crowding changes them. A rate is the constant times each reactant's coverage, and a landing's is for one site at its dose's pressure. The bonds and the prefactor are rev-vdW-DF2's, and the prefactor goes with the electronic barrier at 300 °C. The lists of fastest steps rank only scissions, chosen transfers and desorption, and not additions or most other reverse steps, which may be faster.", "cycle": {"simulation": "rev-vdW-DF2's at 400 °C", "outcome": "unlimited growth, off the film's composition, with solid C favoured; the co-reactant by itself, from the clean face, goes on depositing its own metal", "its last cycle's balance for each Ru atom, to two figures, without traces but with side reactions, which an endless supply of gas can make huge": "6.5e+06 Al(CH3CH(CH2)CH3)3(g) + Ru(dmbd)(CO)3(g) → 0.1 Ru4Al13(s) + 0.57 RuAl6(s) + 6.5e+06 Al(s) + 0.99 dmbd(g) + 8200 CH3CH(CH3)CH3(g) + 2e+07 CH3C(CH2)CH3(g) + 0.1 CH3OH(g) + 2.7 CO(g) + 9.8e+06 H2(g) + 0.19 CH4(g) + 0.2 H2O(g)", "route": "One closed route along that cycle's net flows, for one unit of RuAl6. Others run beside it, so its net reaction needn't be the balance.", "net": {"reaction": "6 Al(CH3CH(CH2)CH3)3(g) + Ru(dmbd)(CO)3(g) → RuAl6(s) + dmbd(g) + 9 CH3CH(CH3)CH3(g) + 9 CH3C(CH2)CH3(g) + 3 CO(g)", "electronic energy, and free energy at 200, 300 and 400 °C with each gas at 1 bar, in eV": {"rev-vdW-DF2": [0.5, -10.85, -13.07, -15.25], "r²SCAN+rVV10": [0.78, -10.58, -12.79, -14.98], "optB88-vdW": [1.49, -9.86, -12.08, -14.26], "RPBE": [-3.25, -14.61, -16.82, -19.0]}, "agreement": "The functionals agree on the sign at 300 °C, where they differ by up to 4.74 eV, or 35% of its mean size.", "by_other_methods": {"about": "Enthalpy at 298 K, partly from measurement. The gases and the solid's free atoms are in each method, in Gaussians, with rev-vdW-DF2's vibrations. It has no spin–orbit coupling, whose lowering of a heavy atom would put deposition further downhill. No rate or simulation uses it. Against the tabulated enthalpies of 12 reductions of gaseous halides and oxides by H₂, the mean absolute error was 0.46 eV (20% of the mean size) in ωB97M-V, 0.55 (23%) in ωB97M(2) and 0.35 (15%) in CCSD(T). So ωB97M-V missed our pass mark (0.5 eV and 15%). On the 26 reactions by which the slabs' methods were checked, the mean absolute error was 0.72 eV (21% of the mean size) in ωB97M-V, 0.85 (25%) in ωB97M(2) and 0.32 (9.4%) in CCSD(T). On the 3 that burn ligands, the mean absolute error was 1.68 eV (2.7% of the mean size) in ωB97M-V, 1.68 (2.7%) in ωB97M(2) and 0.32 (2.1%) in CCSD(T) (on the 1 that gave a value). No scored case had Rh or Ir.", "enthalpy_at_25_°C_eV": {"CCSD(T)": -0.22, "ωB97M-V": 0.27, "ωB97M(2)": 0.81}}}, "doses": [{"dose": "Ru(dmbd)(CO)3", "sum": "Ru(dmbd)(CO)3(g) → Ru(CO)2* + dmbd(g) + CO(g)", "steps": [{"step": "Ru(dmbd)(CO)3(g) → Ru(dmbd)(CO)3*", "rev-vdW-DF2": [-1.4, 0.0, 3.7, 3.7, 3.6], "r²SCAN+rVV10": [-1.39, 0.0, 3.7, 3.7, 3.6], "optB88-vdW": [-1.59, 0.0, 3.7, 3.7, 3.6], "RPBE": [0.14, 0.14, -3.8, -3.5, -3.2]}, {"step": "Ru(dmbd)(CO)3* → Ru(CO)3* + dmbd*", "note": "Its top is the highest of several saddles.", "rev-vdW-DF2": [-2.62, 6.9, 7.9, 8.5], "r²SCAN+rVV10": [-2.54, 0.56, 6.5, 7.5, 8.3], "optB88-vdW": [-2.57, 6.9, 7.8, 8.5], "RPBE": [-2.78, 0.41, 8.1, 8.9, 9.4], "bonds_at_the_saddle": "Ru–C 2.21 Å", "log10_prefactor": 12.5}, {"step": "dmbd* → dmbd(g)", "rev-vdW-DF2": [2.01, 2.01, -3.0, 0.6, 3.2], "r²SCAN+rVV10": [1.93, 1.93, -2.3, 1.3, 3.7], "optB88-vdW": [2.09, 2.09, -3.9, -0.1, 2.6], "RPBE": [0.9, 0.9, 8.8, 10.4, 11.5], "log10_prefactor": 18.3}, {"step": "Ru(CO)3* → Ru(CO)2* + CO*", "rev-vdW-DF2": [0.96, 1.55, -3.7, -0.9, 1.1], "r²SCAN+rVV10": [1.18, 1.76, -6.0, -2.8, -0.6], "optB88-vdW": [0.87, 1.52, -3.4, -0.7, 1.2], "RPBE": [0.83, 1.77, -6.1, -2.9, -0.6], "bonds_at_the_saddle": "Ru–C 3.48 Å", "log10_prefactor": 12.7}, {"step": "CO* → CO(g)", "rev-vdW-DF2": [0.86, 0.86, 6.8, 8.2, 9.2], "r²SCAN+rVV10": [0.86, 0.86, 6.7, 8.2, 9.1], "optB88-vdW": [0.88, 0.88, 6.6, 8.0, 9.0], "RPBE": [0.59, 0.59, 9.6, 10.5, 11.1], "log10_prefactor": 15.7}]}, {"dose": "Al(CH3CH(CH2)CH3)3", "sum": "6 Al(CH3CH(CH2)CH3)3(g) + Ru(CO)2* → RuAl6(s) + 9 CH3CH(CH3)CH3(g) + 9 CH3C(CH2)CH3(g) + 2 CO(g)", "steps": [{"step": "Al(CH3CH(CH2)CH3)3(g) → Al(CH3CH(CH2)CH3)3*", "times": "6", "rev-vdW-DF2": [-1.69, 0.0, 4.8, 4.7, 4.7], "r²SCAN+rVV10": [-1.83, 0.0, 4.8, 4.7, 4.7], "optB88-vdW": [-1.78, 0.0, 4.8, 4.7, 4.7], "RPBE": [0.21, 0.21, -4.2, -3.7, -3.3]}, {"step": "Al(CH3CH(CH2)CH3)3* → Al(CH3CH(CH2)CH3)2* + CH3CH(CH2)CH3*", "times": "6", "rev-vdW-DF2": [0.1, 0.71, 5.9, 7.3, 8.2], "r²SCAN+rVV10": [0.26, 1.01, 2.8, 4.7, 6.0], "optB88-vdW": [0.06, 0.62, 6.9, 8.1, 8.9], "RPBE": [-0.19, 0.34, 9.9, 10.5, 11.0], "bonds_at_the_saddle": "Al–C 3.27 Å", "log10_prefactor": 13.5}, {"step": "Al(CH3CH(CH2)CH3)2* → Al(CH3CH(CH2)CH3)* + CH3CH(CH2)CH3*", "times": "6", "rev-vdW-DF2": [0.31, 0.6, 6.8, 7.9, 8.7], "r²SCAN+rVV10": [0.58, 0.89, 3.7, 5.4, 6.5], "optB88-vdW": [0.34, 0.56, 7.3, 8.3, 9.0], "RPBE": [0.12, 0.57, 7.2, 8.2, 8.9], "bonds_at_the_saddle": "Al–C 3.29 Å", "log10_prefactor": 13.2}, {"step": "Al(CH3CH(CH2)CH3)* → Al* + CH3CH(CH2)CH3*", "times": "6", "rev-vdW-DF2": [-0.26, 0.13, 11.2, 11.4, 11.6], "r²SCAN+rVV10": [-0.08, 0.36, 8.8, 9.4, 9.8], "optB88-vdW": [-0.33, 0.05, 12.0, 12.1, 12.1], "RPBE": [-0.33, 0.23, 10.1, 10.5, 10.8], "bonds_at_the_saddle": "Al–C 3.20 Å", "log10_prefactor": 12.6}, {"step": "CH3CH(CH2)CH3* → CH3C(CH2)CH3* + H*", "times": "9", "rev-vdW-DF2": [0.45, 0.93, 4.1, 5.7, 6.8], "r²SCAN+rVV10": [0.73, 1.0, 3.4, 5.1, 6.3], "optB88-vdW": [0.37, 0.91, 4.3, 5.8, 6.9], "RPBE": [0.59, 0.98, 3.5, 5.2, 6.4], "bonds_at_the_saddle": "C–H 2.07 Å", "log10_prefactor": 13.8}, {"step": "CH3CH(CH2)CH3* + H* → CH3CH(CH3)CH3*", "times": "9", "rev-vdW-DF2": [-0.11, 1.35, -1.5, 1.0, 2.7], "r²SCAN+rVV10": [-0.34, 1.16, 0.5, 2.6, 4.2], "optB88-vdW": [-0.03, 1.51, -3.3, -0.5, 1.5], "RPBE": [-0.25, 1.49, -3.0, -0.3, 1.7], "bonds_at_the_saddle": "C–H 1.53 Å", "log10_prefactor": 12.8}, {"step": "CH3CH(CH3)CH3* → CH3CH(CH3)CH3(g)", "times": "9", "rev-vdW-DF2": [0.37, 0.37, 11.6, 12.1, 12.4], "r²SCAN+rVV10": [0.38, 0.38, 11.5, 12.0, 12.3], "optB88-vdW": [0.44, 0.44, 10.7, 11.4, 11.8], "RPBE": [-0.13, 0.0, 13.0, 13.1, 13.1], "log10_prefactor": 15.3}, {"step": "CH3C(CH2)CH3* → CH3C(CH2)CH3(g)", "times": "9", "rev-vdW-DF2": [0.82, 0.82, 8.7, 10.2, 11.2], "r²SCAN+rVV10": [0.66, 0.66, 10.5, 11.6, 12.4], "optB88-vdW": [0.92, 0.92, 7.6, 9.3, 10.5], "RPBE": [0.01, 0.01, 13.0, 13.1, 13.1], "log10_prefactor": 17.4}, {"step": "Ru(CO)2* → Ru(CO)* + CO*", "rev-vdW-DF2": [1.45, 2.0, -8.7, -5.1, -2.5], "r²SCAN+rVV10": [1.65, 2.22, -11.1, -7.0, -4.2], "optB88-vdW": [1.36, 1.98, -8.6, -5.0, -2.4], "RPBE": [1.35, 2.21, -11.0, -7.0, -4.1], "bonds_at_the_saddle": "Ru–C 3.40 Å", "log10_prefactor": 12.5}, {"step": "Ru(CO)* → Ru* + CO*", "rev-vdW-DF2": [1.42, 1.91, -8.1, -4.6, -2.2], "r²SCAN+rVV10": [1.49, 1.99, -9.0, -5.4, -2.8], "optB88-vdW": [1.35, 1.91, -8.1, -4.6, -2.2], "RPBE": [1.37, 2.17, -10.9, -7.0, -4.2], "bonds_at_the_saddle": "Ru–C 3.42 Å", "log10_prefactor": 12.2}, {"step": "CO* → CO(g)", "times": "2", "values": "as above"}, {"step": "Ru* → Ru(s)", "reaction_energy_eV": {"rev-vdW-DF2": -1.54, "r²SCAN+rVV10": -1.83, "optB88-vdW": -1.37, "RPBE": -1.11}}, {"step": "1/6 Ru(s) + Al* → 1/6 RuAl6(s)", "times": "6", "reaction_energy_eV": {"rev-vdW-DF2": -1.14, "r²SCAN+rVV10": -1.45, "optB88-vdW": -1.07, "RPBE": -1.1}}]}]}, "competing_reactions": {"fastest_steps_of_each_reactant_and_ligand": {"Ru(dmbd)(CO)3*": [{"step": "Ru(dmbd)(CO)3* → Ru(CO)3* + dmbd*", "values": "as above"}, {"step": "Ru(dmbd)(CO)3* → Ru(dmbd)(CO)3(g)", "rev-vdW-DF2": [1.4, 1.4, 4.1, 6.7, 8.5], "r²SCAN+rVV10": [1.39, 1.39, 4.2, 6.8, 8.5], "optB88-vdW": [1.59, 1.59, 2.1, 5.0, 7.0], "RPBE": [-0.14, 0.0, 13.0, 13.1, 13.1], "log10_prefactor": 19.0}, {"step": "Ru(dmbd)(CO)3* → Ru(CH3C(CH2)C(CH2)CH2)(CO)3* + H*", "note": "Its top is the highest of several saddles.", "rev-vdW-DF2": [-0.94, 0.89, 3.9, 5.4, 6.4], "r²SCAN+rVV10": [-0.75, 0.91, 3.7, 5.2, 6.2], "optB88-vdW": [-0.93, 0.95, 3.4, 4.9, 6.0], "RPBE": [-0.72, 1.11, 1.7, 3.5, 4.8], "bonds_at_the_saddle": "C–H 1.54 Å", "log10_prefactor": 13.2}], "Al(CH3CH(CH2)CH3)3*": [{"step": "Al(CH3CH(CH2)CH3)3* → Al(CH3CH(CH2)CH3)2* + CH3CH(CH2)CH3*", "values": "as above"}, {"step": "Al(CH3CH(CH2)CH3)3* → Al(CH3CH(CH2)CH3)3(g)", "rev-vdW-DF2": [1.69, 1.69, 1.8, 4.8, 6.9], "r²SCAN+rVV10": [1.83, 1.83, 0.3, 3.6, 5.9], "optB88-vdW": [1.78, 1.78, 0.9, 4.1, 6.3], "RPBE": [-0.21, 0.0, 13.0, 13.1, 13.1], "log10_prefactor": 19.7}], "dmbd*": [{"step": "dmbd* → CH3C(CH2)C(CH2)CH2* + H*", "rev-vdW-DF2": [0.31, 1.35, -0.1, 2.1, 3.7], "r²SCAN+rVV10": [1.42, -0.8, 1.5, 3.2], "optB88-vdW": [0.23, 1.42, -0.8, 1.5, 3.2], "RPBE": [0.35, 1.53, -2.0, 0.5, 2.3], "bonds_at_the_saddle": "C–H 1.63 Å", "log10_prefactor": 14.0}, {"step": "dmbd* → dmbd(g)", "values": "as above"}], "CO*": [{"step": "CO* → CO(g)", "values": "as above"}, {"step": "CO* → C* + O*", "rev-vdW-DF2": [-0.47, 0.68, 4.5, 5.7, 6.5], "r²SCAN+rVV10": [-0.29, 0.87, 2.5, 4.0, 5.1], "optB88-vdW": [-0.59, 0.61, 5.3, 6.3, 7.0], "RPBE": [-0.27, 1.0, 1.1, 2.9, 4.1], "bonds_at_the_saddle": "C–O 2.13 Å", "log10_prefactor": 11.7}], "CH3CH(CH2)CH3*": [{"step": "CH3CH(CH2)CH3* → CH3C(CH2)CH3* + H*", "values": "as above"}]}, "the_precursor_alone": {"gases_given_off_less_taken_up_per_nm2": {"dmbd(g)": 2.4, "H2(g)": 0.6, "CH2CCH2(g)": 0.079, "C2H2(g)": 0.02, "CH3(g)": 0.012}, "left_on_each_nm2": {"CH2C(CH2)C(CH2)CH2*": 0.45, "Ru(CO)*": 0.059, "CHCC*": 0.057}, "one_of_its_routes": "Ru(dmbd)(CO)3(g) → Ru(CO)2* + dmbd(g) + CO(g)", "steps": [{"step": "Ru(dmbd)(CO)3(g) → Ru(dmbd)(CO)3*", "values": "as above"}, {"step": "Ru(dmbd)(CO)3* → Ru(CO)3* + dmbd*", "values": "as above"}, {"step": "dmbd* → dmbd(g)", "values": "as above"}, {"step": "Ru(CO)3* → Ru(CO)2* + CO*", "values": "as above"}, {"step": "CO* → CO(g)", "values": "as above"}]}, "by_thermodynamics": {"about": "Each reactant's most favourable overall reaction by itself or with the film, whatever its rate, among the calculated solids and this network's gases, by rev-vdW-DF2's free energy at 300 °C.", "Ru(dmbd)(CO)3": {"reaction": "2 RuAl(s) + Ru(dmbd)(CO)3(g) → Al2O3(s) + 3 Ru(s) + 13/2 C(s) + 5/2 CH4(g)", "electronic energy, and free energy at 200, 300 and 400 °C with each gas at 1 bar, in eV": {"rev-vdW-DF2": [-11.06, -11.17, -11.17, -11.16], "r²SCAN+rVV10": [-11.71, -11.82, -11.82, -11.81], "optB88-vdW": [-11.53, -11.64, -11.64, -11.63], "RPBE": [-8.08, -8.19, -8.19, -8.18]}, "agreement": "The functionals agree on the sign at 300 °C, where they differ by up to 3.63 eV, or 34% of its mean size."}, "Al(CH3CH(CH2)CH3)3": {"reaction": "2 RuAl(s) + Al(CH3CH(CH2)CH3)3(g) → Ru2Al3(s) + 21/4 C(s) + 27/4 CH4(g)", "electronic energy, and free energy at 200, 300 and 400 °C with each gas at 1 bar, in eV": {"rev-vdW-DF2": [-3.47, -7.3, -8.0, -8.69], "r²SCAN+rVV10": [-3.66, -7.48, -8.19, -8.87], "optB88-vdW": [-3.37, -7.19, -7.9, -8.58], "RPBE": [-3.77, -7.59, -8.3, -8.98]}, "agreement": "The functionals agree on the sign at 300 °C, where they differ by up to 0.40 eV, or 5% of its mean size."}}, "decomposition_in_the_gas": {"method": "Single points in Gaussian bases in our DFT code, on PBE0-D3(BJ) structures, for the single steps that a search with the learned potential OrbMol-v2 found likeliest. Saddles have transition-state theory's rates, and bonds that break without one a ceiling, from rejoining at every collision. The rates are for 10 Pa of the vapour in 100 Pa of N2, and are forward ones alone, so less is lost where the products rejoin. Surfaces, chains and routes of several steps aren't counted, and can be far faster. Against 5 measured rates of silanes' and aluminium alkyls' eliminations at high pressure, the rates were off by a mean factor of 18.1 in ωB97M-V, 19.8 in PBE0-D3(BJ) and 86.0 in r²SCAN-D4. As free-energy barriers, in ωB97M-V, 8 differences between them of over 0.2 eV (0.68 on average) were 29% off, and 100% had the right sign. So ωB97M-V missed our pass mark (tenfold, with differences under 50% off and 85% right in sign). No transition metal's rate was checked, nor the slowing at low pressure. These rates aren't in the simulation.", "Ru(dmbd)(CO)3": {"fastest_at_400_°C": "Ru(dmbd)(CO)3 → Ru(dmbd)(CO)2 + CO", "log10 of a ceiling on the calculated channels' forward rate per second at 200, 300 and 400 °C": {"ωB97M-V": [0.7, 3.8, 5.8], "PBE0-D3(BJ)": [-1.4, 2.1, 4.5], "r²SCAN-D4": [-1.9, 1.7, 4.2], "ωB97M(2)": [-1.0, 2.4, 4.8], "CCSD(T)": [0.2, 3.4, 5.5]}}, "Al(CH3CH(CH2)CH3)3": {"fastest_at_400_°C": "Al(CH3CH(CH2)CH3)3 → AlH(CH3CH(CH2)CH3)2 + CH3C(CH2)CH3", "doubts": ["Some of these results are doubtful; see the notes after them."], "log10 of the calculated channels' forward rate per second at 200, 300 and 400 °C": {"ωB97M-V": [1.4, 3.6, 5.1], "PBE0-D3(BJ)": [2.2, 4.3, 5.7], "r²SCAN-D4": [3.6, 5.4, 6.4], "ωB97M(2)": [1.1, 3.3, 4.9], "CCSD(T)": [1.1, 3.3, 4.9]}, "notes_on_the_results": {"doubts": ["This molecule is one of the check's. At 140 °C and high pressure, ωB97M-V's rate for single molecules is 280 times too fast."]}}}}, "simulated_growth": {"about": "Simulated every 25 °C. Growth is the metal's atoms a nm² in the last cycle, and counts from 0.15. That deposit may then still be changing, by tenfold or more. What one reactant deposits otherwise is named at about that share, and etching is a net loss of the metal. Such rates assume an endless supply of gas. Self-limited growth needn't be saturated, since the cycle may clear the residues that stop a reactant by itself. A window is where growth is self-limited, the metal's share of the deposit is within 9 at.% of the film's, the precursor doesn't go on depositing with its residues, and no foreign solid is named. One is named only if it's favoured at the end of every dose (in unlimited growth, of the precursor's), among the elements and the incomplete set of compounds, nearly all binary, that were calculated. The face also has to hold over one atom a nm² of each of its foreign elements, even if only in whole ligands, so a solid may be favoured within a window too. Of several, the one that gains most for each of its atoms is named, though another may be more stable. All four functionals put every checked deposition from a halide, a carbonyl or RuO4 too far uphill, by about half of its enthalpy's mean size, so a lack of growth, or etching, may be false even where they agree.", "doubt": "Any metal from the precursor by itself grows at this compound face's rates, though it would soon cover the face, so such growth may be false. The precursor's carbon has no sink in the model's main runs, so any that stays shuts the face, and limits the growth by assumption. A lack of deposition by the precursor alone, or a window's upper end, is therefore no sign that it's stable. In the other limit, if its carbon can also become graphite with no barrier, which may be too easy, the precursor alone first goes on depositing at 425 °C in rev-vdW-DF2. Only bare C atoms and chains become graphite, so any other fragments can jam the face, and delay that by over 100 K.", "rev-vdW-DF2": {"°C": [100, 150, 250, 300, 350], "Ru in a cycle": [0, 0, 0, 0, 0, 0.0087, 0.17], "Ru from the precursor alone, with no sink for its carbon": [0, 0, 0, 0, 0, 0, 0.056], "Ru from the precursor alone, if its residues can form solids, and its carbon graphite, with no barrier": [0, 0, 0, 0, 0, 0, 0.056], "atoms from Al(CH3CH(CH2)CH3)3 alone, in one dose after a long exposure of the clean face": [26, 740, 12000, 110000, 710000, 3500000, 6800000], "still_changing_in_the_last_cycle": "50 to 125, 225 to 250 and 350 °C", "C left in broken ligands by its first dose": [0.0071]}, "r²SCAN+rVV10": {"°C": [100, 150, 250, 300, 350], "Ru in a cycle": [0, 0, 0, 0, 0, 0, 0.0051], "Al in a cycle": [0.013], "Ru from the precursor alone, with no sink for its carbon": [0, 0, 0, 0, 0, 0, 0], "Ru from the precursor alone, if its residues can form solids, and its carbon graphite, with no barrier": [0, 0, 0, 0, 0, 0, 0], "atoms from Al(CH3CH(CH2)CH3)3 alone, in one dose after a long exposure of the clean face": [95, 2000, 23000, 180000, 690000, 1400000], "still_changing_in_the_last_cycle": "125 to 175 and 275 to 325 °C", "C left in broken ligands by its first dose": [0.0068, 0.019]}, "optB88-vdW": {"°C": [100, 150, 250, 300, 350], "Ru in a cycle": [0, 0, 0, 0, 0, 0.011, 0.21], "Ru from the precursor alone, with no sink for its carbon": [0, 0, 0, 0, 0, 0, 0.067], "Ru from the precursor alone, if its residues can form solids, and its carbon graphite, with no barrier": [0, 0, 0, 0, 0, 0, 0.067], "atoms from Al(CH3CH(CH2)CH3)3 alone, in one dose after a long exposure of the clean face": [11, 340, 5900, 59000, 410000, 2100000, 7200000], "still_changing_in_the_last_cycle": "75 to 125 and 175 to 275 °C", "C left in broken ligands by its first dose": [0, 0, 0.015]}, "RPBE": {"outcomes": {"50 to 650 °C": "no growth of RuAl"}, "°C": [100, 150, 250, 300, 350], "Ru in a cycle": [0, 0, 0, 0, 0, 0, 0], "Al in a cycle": [0, 0, 0, 0, 0, 0, 0], "Ru from the precursor alone, with no sink for its carbon": [0, 0, 0, 0, 0, 0, 0], "Ru from the precursor alone, if its residues can form solids, and its carbon graphite, with no barrier": [0, 0, 0, 0, 0, 0, 0], "C left in broken ligands by its first dose": [0, 0, 0, 0, 0, 0, 0], "at_400_°C_where_the_cycles_give_no_growth": {"left_on_each_nm2": {}, "most_limiting_step": "None was confirmed. Making Al(CH3CH(CH2)CH3)3* → Al(CH3CH(CH2)CH3)2* + CH3CH(CH2)CH3* ten times faster both ways raises the growth a few cycles later from 1.3e-05 to 3.1e-05, the most of 11 tried that pile up no residue, but that gain fades. No other step was followed so long."}}}, "one_simulated_cycle": {"about": "Only the largest amounts are given.", "doses": [{"dose": "Ru(dmbd)(CO)3", "gases_given_off_less_taken_up": {"CO(g)": 0.28, "Ru(dmbd)(CO)3(g)": -0.17, "dmbd(g)": 0.17}, "left_after_its_purge": {"Al*": 8.5, "Ru(CO)*": 1.3}, "change_in_solids": {"RuAl6(s)": 0.037}}, {"dose": "Al(CH3CH(CH2)CH3)3", "gases_given_off_less_taken_up": {"CH3C(CH2)CH3(g)": 3400000, "H2(g)": 1700000, "CH3CH(CH3)CH3(g)": 1400, "CO(g)": 0.18, "H2O(g)": 0.035, "CH4(g)": 0.033}, "left_after_its_purge": {"Al*": 8.6, "Ru(CO)2*": 2.6, "Ru(CO)*": 1.3}, "change_in_solids": {"RuAl6(s)": 0.062}}]}, "simulated_window_up_to_400_°C": {"rev-vdW-DF2": "none", "r²SCAN+rVV10": "none", "optB88-vdW": "none", "RPBE": "none", "agreement": "No functional has one.", "rev-vdW-DF2, if every adsorbate crowds every other": "none"}}